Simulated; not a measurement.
{"formula": "Y2CoIrAl", "space_group": "Imm2", "property": "magnetic ground state among collinear orders", "method": {"name": "r²SCAN", "program": "dft", "known_error": "On metals of V to Ni other than oxides and halides in our tests, it told rightly whether a magnet has a net moment or is an antiferromagnet in 82 of 96, made strong magnets' net moments 14% too large on average, and gave moments to 13 of 22 that have no magnetic order. Its competing phases and elements may have used any of our builds. Put on one zero, their energies agreed within 0.13 meV per atom in nine of ten, but about one magnetic run in fifty ended in another state."}, "notes": ["The moments are spins alone, and a site's is that within a sphere whose radius is about 0.4 of its atom's shortest bond.", "The values with spin–orbit coupling rest on a further run, with no atom moved and the spins started along c. All the others leave it out.", "The polarisation is averaged over about 0.1 eV.", "Moments that are too large can reverse the polarisation's sign, as they do in iron.", "r²SCAN puts the magnetic metals Cr, Fe and Co too low in energy beside many of their compounds, so one that has been made can seem unstable, most of all where that element is among its competing phases.", "In our tests r²SCAN made most magnetic metals' net moments too large, a few by over half. A weak moment can be several times too large, and even a large one may not be real."], "caution": "Some of these results are doubtful; see the notes after them.", "values": {"magnetic_order": "ferromagnetic", "kind_of_order_is_decided_in_this_method": true, "net_moment_μB_per_formula_unit": 0.99, "magnetisation_T": 0.12, "site_moments_μB": {"Y": -0.06, "Co": 1.22, "Ir": 0.11}, "spin_polarisation_at_fermi_level_percent": 13, "with_spin_orbit": {"sizes_of_spin_moments_μB": {"Co": 1.2}, "net_spin_moment_μB_per_formula_unit": 0.96}, "without_it_on_the_same_k_points": {"sizes_of_spin_moments_μB": {"Co": 1.21}, "net_spin_moment_μB_per_formula_unit": 0.97}, "list_of_orders": [{"order": "parallel spins", "energy_meV_per_magnetic_atom": 0}, {"order": "spins opposed in none of the Co–Co pairs at 4.17 Å, 3/4 at 5.48 Å and half at 5.51 Å", "energy_meV_per_magnetic_atom": 9.9}, {"order": "spins opposed in none of the Co–Co pairs at 4.17 Å, half at 5.48 Å and all at 5.51 Å", "energy_meV_per_magnetic_atom": 10.8}, {"order": "spins opposed in none of the Co–Co pairs at 4.17 Å, all at 5.48 Å and none at 5.51 Å", "energy_meV_per_magnetic_atom": 13.3}, {"order": "spins opposed in all of the Co–Co pairs at 4.17 Å, half at 5.48 Å and all at 5.51 Å", "energy_meV_per_magnetic_atom": 26}]}, "structure": {"cell": {"a": 4.174, "b": 8.5, "c": 5.513}, "sites": [["Y", "4d", 0, 0.2946, 0], ["Co", "2a", 0, 0, 0.2691], ["Ir", "2a", 0, 0, 0.7154], ["Al", "2b", 0, 0.5, 0.5023]], "relaxed_in": "r²SCAN", "starting_structure": "a calculated one from the Open Quantum Materials Database"}, "ground_state": {"method": "r²SCAN", "program": "dft", "energy_above_hull_meV_per_atom": 52}, "notes_on_the_results": {"notes": ["By their coarse meshes of k-points, the list's energies can be several meV off.", "This is the lowest state found from seven collinear starts. The list's distances and energies, per Co, are from rougher runs with fewer k-points, on the structure relaxed from parallel spins. With the two compared states relaxed and with the full k-points, the best other state (spins opposed in none of the pairs at 4.17 Å, half at 5.48 Å and all at 5.51 Å) lies 8.9 meV per Co higher. The list leaves out further states, from +42 up."]}}